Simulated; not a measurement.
{"formula": "Na3Li3HgBr8", "space_group": "R-3m", "property": "refractive index and optical absorption", "method": {"name": "r²SCAN+rVV10 by independent particles, moved to HSE06's gap, without excitons, local fields, phonons or spin–orbit coupling", "program": "dft", "known_error": "In our tests on 54 crystals with direct gaps over 1.2 eV, it missed the refractive index measured below the gap by 3% on average, while Abbe numbers were about a quarter too high, and absorption near the edge was often only half the measured."}, "notes": ["If p, d or f levels of Hg form a band edge, spin–orbit coupling mixes them, which can brighten a weak or forbidden transition, though not one that parity forbids.", "The onsets share the error of HSE06's gap. In our tests on 150 semiconductors to which it gave 1 to 4 eV, HSE06 missed the measured gap by 0.3 eV on average, and was up to about 1 eV too narrow in ionic ones.", "The remaining notes are on the crystal's structure and ground state.", "The gap of a halide in r²SCAN+rVV10 is typically 25 to 35% too narrow, by our tests."], "values": {"refractive_index_at_long_wavelengths": 1.86, "electronic_permittivity": 3.45, "refractive_index_at_589_nm": 1.91, "refractive_index_at_589_nm_by_polarisation": {"across c": 1.92, "along c": 1.89}, "birefringence_at_long_wavelengths": 0.02, "birefringence_at_589_nm": 0.026, "abbe_number": 22, "onset_of_direct_absorption_at_1_per_μm_eV": 3.53, "onset_above_band_gap_eV": 0.53, "onset_of_direct_absorption_at_10_per_μm_eV": 4.42, "direct_absorption_at_589_nm_per_μm": 0, "efficiency_of_an_ideal_solar_cell_0.5_μm_thick_by_direct_absorption_percent": 1.2}, "structure": {"cell": {"a": 7.968, "c": 19.994}, "sites": [["Na", "9d", 0.5, 0, 0.5], ["Li", "9e", 0.5, 0, 0], ["Hg", "3a", 0, 0, 0], ["Br", "6c", 0, 0, 0.2561], ["Br", "18h", 0.1629, 0.8371, 0.5885]], "relaxed_in": "r²SCAN+rVV10", "starting_structure": "a calculated one from the Alexandria database"}, "ground_state": {"method": "r²SCAN+rVV10", "program": "dft", "energy_above_hull_meV_per_atom": 14, "magnetic_order": "none"}, "notes_on_the_results": {"notes": ["Every transition is moved up by 0.71 eV, which makes the least direct gap 3.00 eV, as in HSE06. That is also its band gap, to within 0.02 eV.", "The transition across r²SCAN+rVV10's least direct gap, at Γ, is forbidden or nearly so: its Kane energy 2|p|²/m is under 0.01 eV. The first transition at that point whose mean Kane energy is 1 eV or more lies 0.52 eV higher.", "Direct absorption that is under 1 per μm, but can still matter in a thick piece, begins at the least direct gap of 3.00 eV.", "The polarisations' onsets lie close together: their spread, from where one reaches 1 per μm to where all do, is 0.08 eV.", "Up to 10 eV, the mean ε₂, smoothed by 0.1 eV, has peaks of 2.5 at 5.1 eV and 1.6 at 6.5 eV.", "Sunlight (AM1.5G) offers 1.9 mA/cm² above the band gap of 2.99 eV, of which a film 500 nm thick on a mirror, with no reflection at its front, absorbs 0.5. With only the radiative loss of a perfect absorber with that gap, a film's efficiency would be 1.2%."]}, "run_times": {"this_property": ["HSE06 single point with band energies (15 atoms, 3×3×3 k-mesh, bands at 3 k-points): 28 s on 16 vCPUs (Intel Xeon).", "r²SCAN+rVV10 single point with independent-particle optics (15 atoms, 4×4×4 k-mesh, 124 bands, k·p interpolation between the k-points): 56 s on 4 vCPUs (Intel Xeon).", "r²SCAN+rVV10 single point with independent-particle optics (15 atoms, 4×4×4 k-mesh, 1 k-point for the optics, 27 empty bands): 30 s on 4 vCPUs (Intel Xeon).", "Together these used 13 vCPU-minutes."]}}